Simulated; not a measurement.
{"material": "amorphous SiO₂/largely crystalline HfO₂ with an oxide layer of 75% Ba and 25% W", "family": "dipole layers between amorphous silica and largely crystalline hafnia", "design": {"dopant": "W", "codopant": "Ba", "share": 75}, "added_cations_1e14_per_cm2": {"Ba": 5.44, "W": 1.81}, "method": "Learned potentials made this structure. NEP89 quenched the two films, and PET-MAD relaxed them, and then, with every mass set to 25 u, melted the middle of the stack at 5000 K, held it at 3200 K for 4.5 ps, cooled it to 1400 K in 9 ps and then to 100 K, and relaxed it. r²SCAN at 500 eV (PAW, Γ point, dipole correction) then relaxed it for up to 12 steps, towards 0.12 eV/Å. Atoms tagged 0 stayed where the potentials put them, and those tagged 2 moved as one body. The undoped stacks' and crystalline oxides' values were calculated beforehand in the DFT code, with the same PAW files. A threshold shift is the vacuum step of a blank, which is the same stack with a layer of HfO₂, less this stack's.", "check_against_measurements": "This method missed its check: for six elements, differences between mean shifts were 0.32 V off, where 0.25 was allowed and predicting no change gives 0.44. That supports a large change's direction, and not its size. The other quantities are unchecked. No measured shift was compared for Ba. No measured shift was compared for W.", "limits": "There is no silicon channel, gate metal or fixed charge, and the layer was put at the interface by hand. The potentials have no explicit long-range electrostatics. PET-MAD's energies favour large dipoles more than r²SCAN's do, so it probably exaggerates differences between layers. The slab's free faces can set its gap. The melt's height is fixed by an assumed volume for each oxide, which the added thickness mostly repeats.", "note": "This is one small glass. Its step scatters from glass to glass by 0.6 to 1.2 V, depending on the layer, so only the mean of many is a prediction. A state's shares are as the DFT code divides it among the atoms, and another division would give other shares.", "zero_of_the_shifts": "The blank only adds HfO₂ to HfO₂, which should shift nothing, yet its vacuum step lies 0.26 ± 0.05 V from that of the stack with no layer, for an unknown cause. So the zero of these shifts is unsure by about that much, and those from the blank were mostly more negative than the measured ones.", "threshold_shift_of_all_cells_V": {"mean": -1.109, "standard_error": 0.077, "cells": 126, "mean_from_the_stack_with_no_layer": -0.844}, "r2SCAN": {"vacuum_step_hafnia_less_silica_eV": -0.296, "slab_gap_eV": 3.699, "highest_filled_state_shares": {"O": 0.94, "Si": 0.0, "Hf": 0.05, "Ba": 0.02, "W": 0.0}, "lowest_empty_state_shares": {"O": 0.39, "Si": 0.0, "Hf": 0.06, "Ba": 0.01, "W": 0.53}, "threshold_shift_V": -1.628, "largest_force_left_eV_per_angstrom": 0.657, "dopants": {"Ba": {"effective_coordination_number": 5.51, "oxygen_bond_angstrom": 2.716, "share_of_its_oxygens_on_Si": 0.47, "share_of_its_oxygens_on_Hf": 0.43}, "W": {"effective_coordination_number": 4.26, "oxygen_bond_angstrom": 1.815, "share_of_its_oxygens_on_Si": 0.0, "share_of_its_oxygens_on_Hf": 0.56}}, "Si_O_Si_bridges": 46, "oxygens_on_one_Si": 5, "O_O_bonds": 0}, "structure_from_the_learned_potentials": {"cell_angstrom": [10.5, 10.5, 30.0], "elements": "O O O O O Si O Si O O O O Si O Si O Si O Si O O O O Si O Si Si Si O Si O O O Si O Si Si O Si Si O O Si O O Si O Si O O O O O O O Si Si O O O O Si O O O O O O Si O O Si O O O O Hf O Hf Hf Hf Hf O O O O O O O Hf O O O O O O Hf O Hf Hf O O O O O O Hf O O O O Hf O Hf O O O Hf O Hf O O O O Hf O O O O O Hf Hf Hf O O Hf Hf O O Hf O Hf Hf Hf O Ba W O O Ba O O Ba O Ba O O O Ba O W Ba O O", "tags": "11101000101010011001111111101001000111111101001000110011101000000100001011211122222121222121112122121111212211212121222222112212221211111211211211111111111111111111", "positions_angstrom": [[4.305, 1.917, 10.28], [2.533, 7.776, 9.984], [5.862, 5.271, 11.358], [7.817, 4.798, 8.04], [0.15, 5.722, 14.021], [1.522, 1.25, 6.289], [5.402, 3.393, 7.783], [4.64, 0.647, 6.42], [5.506, 10.078, 10.236], [2.52, 8.545, 5.469], [3.927, 4.761, 9.771], [1.077, 5.396, 6.77], [4.428, 0.496, 9.491], [9.558, 6.74, 8.001], [8.636, 4.002, 6.884], [9.452, 1.03, 9.455], [2.861, 7.851, 11.557], [3.071, 0.876, 6.175], [10.462, 2.067, 8.642], [7.914, 9.874, 10.988], [1.6, 8.0, 12.537], [7.73, 6.419, 10.126], [5.986, 2.37, 12.288], [10.316, 5.678, 12.486], [9.018, 1.465, 12.046], [0.02, 8.532, 12.455], [4.232, 10.169, 13.149], [1.106, 8.886, 6.186], [5.881, 10.105, 12.871], [4.436, 5.568, 5.788], [0.708, 10.421, 5.726], [0.68, 2.865, 9.918], [4.964, 9.688, 5.787], [10.241, 6.297, 6.582], [1.336, 2.779, 5.684], [6.417, 9.488, 11.424], [4.263, 5.086, 11.308], [10.467, 9.718, 11.298], [4.454, 2.298, 11.908], [9.274, 0.301, 11.007], [3.62, 6.443, 11.926], [9.588, 4.255, 11.931], [2.011, 4.146, 6.316], [10.024, 9.002, 13.879], [1.316, 8.785, 7.813], [4.153, 4.334, 8.268], [3.667, 1.134, 12.707], [5.995, 3.208, 6.259], [0.04, 7.7, 5.804], [4.352, 5.691, 7.409], [1.174, 5.228, 11.474], [4.432, 5.436, 19.086], [7.597, 3.036, 6.153], [9.241, 5.176, 5.914], [3.004, 10.235, 9.351], [0.201, 4.202, 10.677], [6.99, 6.462, 11.618], [9.753, 3.099, 7.625], [6.253, 7.898, 11.566], [5.626, 4.54, 5.394], [3.855, 8.33, 7.708], [4.02, 8.399, 6.078], [4.667, 7.1, 5.342], [5.421, 1.825, 5.655], [1.115, 1.322, 7.834], [3.763, 9.083, 12.03], [2.792, 3.655, 7.669], [5.012, 0.698, 8.004], [2.661, 8.774, 8.73], [3.067, 4.83, 5.274], [3.772, 3.786, 12.148], [8.626, 5.834, 8.97], [2.317, 5.308, 21.138], [7.392, 2.457, 18.658], [2.3, 1.787, 24.725], [2.56, 7.867, 16.241], [4.15, 9.191, 20.457], [7.98, 7.468, 20.157], [7.55, 8.184, 24.298], [2.298, 5.598, 23.202], [0.549, 8.185, 24.3], [0.55, 2.934, 24.3], [7.55, 6.711, 22.91], [9.269, 10.177, 21.065], [0.549, 9.436, 22.716], [2.595, 2.372, 15.441], [0.55, 1.463, 22.91], [5.8, 7.039, 24.724], [0.55, 4.186, 22.717], [6.014, 6.65, 19.448], [9.297, 9.478, 24.671], [0.54, 2.256, 18.048], [7.218, 7.503, 17.776], [7.405, 5.14, 19.154], [9.298, 1.787, 24.724], [1.354, 0.339, 20.263], [4.05, 8.184, 24.301], [7.548, 1.462, 22.91], [5.794, 1.234, 19.066], [5.799, 5.598, 23.202], [0.463, 5.057, 19.026], [5.403, 2.943, 15.355], [5.85, 5.317, 21.149], [9.053, 2.217, 16.086], [2.299, 7.038, 24.726], [10.43, 7.904, 19.134], [5.798, 0.349, 23.199], [9.299, 7.037, 24.725], [5.703, 8.03, 20.893], [9.336, 3.014, 20.189], [4.047, 4.184, 22.719], [0.52, 9.135, 20.588], [7.549, 9.435, 22.714], [2.175, 1.388, 18.806], [4.047, 9.434, 22.717], [3.734, 9.914, 14.624], [2.297, 9.479, 24.674], [2.298, 0.349, 23.2], [0.55, 6.712, 22.911], [9.299, 0.349, 23.199], [5.799, 1.788, 24.725], [5.798, 4.23, 24.676], [5.926, 0.15, 21.01], [9.417, 5.416, 21.07], [7.549, 2.934, 24.3], [4.049, 1.462, 22.911], [2.397, 2.958, 20.173], [4.049, 6.71, 22.914], [7.547, 4.185, 22.717], [2.296, 4.229, 24.677], [7.434, 3.75, 20.522], [9.3, 5.598, 23.201], [7.508, 9.275, 20.678], [4.572, 8.345, 18.556], [5.577, 2.806, 20.448], [3.752, 9.318, 16.584], [4.012, 4.218, 20.588], [9.299, 4.227, 24.673], [2.335, 0.051, 17.279], [9.212, 3.118, 17.775], [5.8, 9.48, 24.673], [0.59, 3.98, 20.607], [9.259, 6.205, 19.125], [4.049, 2.933, 24.301], [9.149, 5.092, 17.299], [0.508, 0.595, 15.49], [3.932, 3.123, 16.292], [7.164, 10.068, 18.832], [5.52, 0.186, 17.142], [8.625, 6.827, 15.21], [7.732, 6.097, 12.948], [2.384, 8.342, 20.636], [7.526, 3.072, 10.605], [5.609, 8.432, 15.918], [2.304, 6.661, 18.441], [4.097, 2.424, 17.991], [3.503, 4.834, 16.421], [9.786, 4.89, 9.56], [2.596, 6.172, 14.477], [9.866, 7.134, 11.867], [6.761, 9.174, 17.107], [7.382, 1.454, 14.364], [3.929, 0.429, 19.528], [8.12, 9.627, 16.1]]}, "structure_after_r2SCAN": {"cell_angstrom": [10.5, 10.5, 30.0], "elements": "O O O O O Si O Si O O O O Si O Si O Si O Si O O O O Si O Si Si Si O Si O O O Si O Si Si O Si Si O O Si O O Si O Si O O O O O O O Si Si O O O O Si O O O O O O Si O O Si O O O O Hf O Hf Hf Hf Hf O O O O O O O Hf O O O O O O Hf O Hf Hf O O O O O O Hf O O O O Hf O Hf O O O Hf O Hf O O O O Hf O O O O O Hf Hf Hf O O Hf Hf O O Hf O Hf Hf Hf O Ba W O O Ba O O Ba O Ba O O O Ba O W Ba O O", "tags": "11101000101010011001111111101001000111111101001000110011101000000100001011211122222121222121112122121111212211212121222222112212221211111211211211111111111111111111", "positions_angstrom": [[4.524, 1.753, 10.351], [2.545, 7.713, 9.949], [5.802, 5.169, 11.514], [7.817, 4.798, 8.04], [-0.474, 5.467, 14.163], [1.522, 1.25, 6.289], [5.402, 3.393, 7.783], [4.64, 0.647, 6.42], [5.485, 9.764, 10.065], [2.52, 8.545, 5.469], [3.994, 4.657, 9.799], [1.077, 5.396, 6.77], [4.47, 0.375, 9.486], [9.558, 6.74, 8.001], [8.636, 4.002, 6.884], [9.441, 0.948, 9.298], [2.786, 7.683, 11.556], [3.071, 0.876, 6.175], [10.462, 2.067, 8.642], [7.912, 9.737, 10.754], [1.518, 7.921, 12.496], [7.597, 6.364, 10.042], [6.024, 2.277, 12.463], [9.581, 5.614, 12.631], [9.027, 1.271, 11.863], [-0.021, 8.521, 12.329], [4.323, 9.931, 13.05], [1.106, 8.886, 6.186], [5.943, 10.019, 12.671], [4.436, 5.568, 5.788], [0.708, 10.421, 5.726], [0.546, 2.867, 9.971], [4.964, 9.688, 5.787], [10.241, 6.297, 6.582], [1.336, 2.779, 5.684], [6.457, 9.322, 11.275], [4.212, 4.928, 11.37], [10.48, 9.533, 10.988], [4.524, 2.113, 12.002], [9.306, 0.14, 10.796], [3.442, 6.222, 11.948], [9.216, 4.094, 11.84], [2.011, 4.146, 6.316], [10.047, 9.366, 13.596], [1.316, 8.785, 7.813], [4.153, 4.334, 8.268], [3.679, 0.889, 12.655], [5.995, 3.208, 6.259], [0.04, 7.7, 5.804], [4.352, 5.691, 7.409], [0.871, 5.072, 11.836], [4.915, 4.665, 19.058], [7.597, 3.036, 6.153], [9.241, 5.176, 5.914], [2.99, 10.235, 9.354], [0.029, 4.171, 10.82], [6.966, 6.315, 11.551], [9.753, 3.099, 7.625], [6.32, 7.763, 11.66], [5.626, 4.54, 5.394], [3.855, 8.33, 7.708], [4.02, 8.399, 6.078], [4.667, 7.1, 5.342], [5.421, 1.825, 5.655], [1.115, 1.322, 7.834], [3.808, 8.849, 11.961], [2.792, 3.655, 7.669], [5.012, 0.698, 8.004], [2.661, 8.774, 8.73], [3.067, 4.83, 5.274], [3.745, 3.581, 12.148], [8.626, 5.834, 8.97], [2.836, 4.499, 21.091], [7.933, 1.636, 18.621], [2.814, 0.918, 24.682], [2.783, 7.196, 16.026], [4.622, 8.538, 20.274], [8.478, 6.68, 20.035], [8.063, 7.315, 24.255], [2.812, 4.729, 23.16], [1.063, 7.316, 24.258], [1.063, 2.065, 24.257], [8.063, 5.842, 22.867], [9.725, 9.386, 21.019], [1.062, 8.567, 22.673], [3.256, 2.208, 15.149], [1.064, 0.594, 22.868], [6.314, 6.17, 24.681], [1.064, 3.317, 22.675], [6.575, 5.734, 19.478], [9.811, 8.609, 24.629], [1.108, 1.679, 17.751], [7.262, 6.696, 17.704], [7.972, 4.283, 19.122], [9.812, 0.918, 24.681], [1.604, -0.448, 19.719], [4.564, 7.315, 24.258], [8.062, 0.593, 22.867], [6.291, 0.486, 18.937], [6.312, 4.729, 23.159], [1.034, 4.292, 18.984], [6.17, 2.697, 15.472], [6.378, 4.459, 21.115], [9.483, 1.662, 15.946], [2.813, 6.169, 24.684], [10.971, 7.083, 19.116], [6.312, -0.52, 23.157], [9.813, 6.168, 24.683], [6.128, 7.274, 20.658], [9.898, 2.205, 20.095], [4.561, 3.315, 22.676], [0.98, 8.428, 20.468], [8.062, 8.566, 22.672], [2.672, 0.726, 18.581], [4.561, 8.565, 22.674], [3.972, 9.564, 14.533], [2.81, 8.61, 24.632], [2.812, -0.52, 23.158], [1.063, 5.843, 22.868], [9.813, -0.52, 23.156], [6.313, 0.919, 24.682], [6.312, 3.361, 24.634], [6.393, -0.658, 20.961], [9.928, 4.588, 21.032], [8.063, 2.065, 24.258], [4.563, 0.593, 22.868], [2.875, 2.158, 20.125], [4.562, 5.842, 22.871], [8.061, 3.316, 22.674], [2.81, 3.36, 24.634], [7.984, 2.885, 20.496], [9.813, 4.729, 23.159], [7.963, 8.483, 20.61], [4.71, 7.92, 18.3], [6.097, 2.021, 20.348], [4.025, 8.587, 16.358], [4.505, 3.386, 20.539], [9.812, 3.358, 24.631], [2.826, -0.464, 17.003], [9.726, 2.379, 17.707], [6.313, 8.611, 24.631], [1.132, 3.198, 20.569], [9.833, 5.401, 19.131], [4.563, 2.064, 24.259], [9.631, 4.363, 17.278], [1.17, 0.321, 15.21], [4.548, 2.813, 16.193], [7.516, 9.232, 18.758], [6.028, -0.416, 16.988], [7.824, 5.108, 15.592], [7.856, 5.883, 12.788], [2.868, 7.765, 20.63], [7.395, 2.764, 10.515], [5.894, 7.773, 15.711], [2.829, 5.975, 18.356], [4.542, 1.932, 17.82], [4.162, 4.536, 16.279], [9.827, 4.997, 9.616], [2.033, 5.318, 14.403], [9.705, 7.13, 11.914], [7.021, 8.442, 16.993], [7.866, 0.72, 14.248], [4.385, -0.141, 19.48], [8.44, 8.712, 16.063]]}, "run_times": ["melt and quench of 2 cells with the learned potential PET-MAD, 64 runs (164 atoms): 1,806 to 5,911 s each on 4 vCPUs (AMD EPYC, Intel Xeon).", "r²SCAN relaxation, 127 runs (164 atoms): 127 to 850 s each on 16 vCPUs (AMD EPYC, Intel Xeon).", "HSE06 single point, 4 runs (164 atoms): 457 to 719 s each on 16 vCPUs (AMD EPYC)."]}